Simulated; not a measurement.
{"series": "Bi through openings in monolayer 1T-ZrS₂", "what_changes": "the opening", "about": "These values are gathered from the members' own records, and the series may have further members that aren't given here. A pair of members is compared in the methods that have both. The methods disagree on it if two put it in opposite orders, each by more than any stated margin, and it's otherwise too close to tell if one is within that margin. Signs are counted likewise. A percentage is null where the mean size is within the margin. Agreement between methods doesn't show that they're right.", "quantities": [{"quantity": "the barrier for one neutral atom to pass through, from where it lands on the upper face (0 where it falls into the opening; a low one can hide a deep trap, as it leaves out the energy to get away), in eV", "methods_and_checks": ["Plane-wave PAW DFT in our DFT code, on a neutral, free-standing sheet. r²SCAN+rVV10 (in TaS₂ and NbS₂, rev-vdW-DF2) relaxed the minima and paths, which the learned potential PET-MAD-S 1.6 proposed, and the other functionals are single points at its structures. The barriers are unchecked, as we found no measured one for a metal's passage through a known opening. Against related measurements, mostly on supported sheets or bulk crystals, r²SCAN+rVV10 missed two of our marks. Taking a top under the free atom's energy plus 0.3 eV as passable, it gave 4 of 5 reported outcomes (3 of them inferred with DFT's help), but not the only one that was blocked, Au at bilayer silica. For K on graphene it gave a binding 46% (0.46 eV) stronger, and a height just over 7% lower, than those on graphite, against marks of 25% and 7%. It met our marks on 6 bond lengths in graphene's holes (1.2% off on average; 4 are EXAFS fits of N-doped carbon powders) and on adatoms' sites and magnetism (5 of 6 right, but not Co's site). The search can miss a lower path or minimum. A second one, with other random starts and twice the effort, moved 5 of 58 random cases' barriers by over 0.1 eV: one down by 0.4 eV (53%), and four up by 8 to 14%. Another learned potential led DFT to a barrier over 0.1 eV lower in 2 of 27 (by 4 to 5%), and to such a deeper minimum in 1 of 28 (by 7% of its binding). Cells about twice as large moved 10 barriers by 0.05 eV on average (1.5% of their mean, but 45% of the smallest), and their binding energies by up to 7%, though the cases that depend most on the k-mesh weren't among them. In 4 cases VASP, on the same structures, differed by up to 0.02 eV in the barrier (at most 8%) and up to 0.13 eV in the binding energy (29% of that one)."], "members": [{"member": "no defect", "note": "The finer k-mesh moved r²SCAN+rVV10's binding energy from 0.68 to 0.51 eV, so it probably depends on the cell's size too. On that mesh the guest leaves a band partly filled, which at this coverage costs an energy that a lone atom wouldn't pay. The finer k-mesh moved r²SCAN+rVV10's barrier from 3.16 to 3.55 eV, so it probably depends on the cell's size too. On that mesh the guest leaves a band partly filled, which at this coverage costs an energy that a lone atom wouldn't pay.", "r²SCAN+rVV10": 3.55, "HSE06+rVV10": 3.52, "rev-vdW-DF2": 3.27, "RPBE": 3.09}, {"member": "one S vacancy in the upper face", "note": "The finer k-mesh moved r²SCAN+rVV10's binding energy from 2.13 to 2.60 eV, so it probably depends on the cell's size too. The finer k-mesh moved r²SCAN+rVV10's barrier from 3.36 to 3.93 eV, so it probably depends on the cell's size too.", "r²SCAN+rVV10": 3.93, "HSE06+rVV10": 3.77, "rev-vdW-DF2": 3.47, "RPBE": 3.37}, {"member": "two S vacancies, one in each face and as close as they can be", "note": "In r²SCAN+rVV10 the opening holds the atom 2.8 eV more tightly than the perfect sheet does, so getting away costs more than passing. The finer k-mesh moved r²SCAN+rVV10's binding energy from 2.87 to 3.35 eV, so it probably depends on the cell's size too. On that mesh the guest leaves a band partly filled, which at this coverage costs an energy that a lone atom wouldn't pay. The finer k-mesh moved r²SCAN+rVV10's barrier from 1.48 to 2.00 eV, so it probably depends on the cell's size too. On that mesh the guest leaves a band partly filled, which at this coverage costs an energy that a lone atom wouldn't pay. ", "r²SCAN+rVV10": 2.0, "HSE06+rVV10": 1.93, "rev-vdW-DF2": 1.65, "RPBE": 1.79}], "agreement": {"margin": 0.1, "all methods": {"on_each_member's_sign": {"agree": 3, "disagree": 0}, "on_each_pair's_order": {"agree": 3, "disagree": 0}}, "HSE06+rVV10 against r²SCAN+rVV10": {"on_each_member's_sign": {"agree": 3, "disagree": 0}, "on_each_pair's_order": {"agree": 3, "disagree": 0}, "mean_difference": -0.0867, "mean_absolute_difference_as_percent_of_the_mean_size": 2.7, "mean_absolute_difference_in_changes_between_members_as_percent_of_their_mean_size": 6.7}, "rev-vdW-DF2 against r²SCAN+rVV10": {"on_each_member's_sign": {"agree": 3, "disagree": 0}, "on_each_pair's_order": {"agree": 3, "disagree": 0}, "mean_difference": -0.363, "mean_absolute_difference_as_percent_of_the_mean_size": 11.5, "mean_absolute_difference_in_changes_between_members_as_percent_of_their_mean_size": 9.3}, "RPBE against r²SCAN+rVV10": {"on_each_member's_sign": {"agree": 3, "disagree": 0}, "on_each_pair's_order": {"agree": 3, "disagree": 0}, "mean_difference": -0.41, "mean_absolute_difference_as_percent_of_the_mean_size": 13.0, "mean_absolute_difference_in_changes_between_members_as_percent_of_their_mean_size": 18.1}}}, {"quantity": "the atom's binding energy in the deepest minimum that was found at the opening with the sheet's atoms in their places, from the free atom (positive where it binds), in eV", "methods_and_checks": ["Plane-wave PAW DFT in our DFT code, on a neutral, free-standing sheet. r²SCAN+rVV10 (in TaS₂ and NbS₂, rev-vdW-DF2) relaxed the minima and paths, which the learned potential PET-MAD-S 1.6 proposed, and the other functionals are single points at its structures. The barriers are unchecked, as we found no measured one for a metal's passage through a known opening. Against related measurements, mostly on supported sheets or bulk crystals, r²SCAN+rVV10 missed two of our marks. Taking a top under the free atom's energy plus 0.3 eV as passable, it gave 4 of 5 reported outcomes (3 of them inferred with DFT's help), but not the only one that was blocked, Au at bilayer silica. For K on graphene it gave a binding 46% (0.46 eV) stronger, and a height just over 7% lower, than those on graphite, against marks of 25% and 7%. It met our marks on 6 bond lengths in graphene's holes (1.2% off on average; 4 are EXAFS fits of N-doped carbon powders) and on adatoms' sites and magnetism (5 of 6 right, but not Co's site). The search can miss a lower path or minimum. A second one, with other random starts and twice the effort, moved 5 of 58 random cases' barriers by over 0.1 eV: one down by 0.4 eV (53%), and four up by 8 to 14%. Another learned potential led DFT to a barrier over 0.1 eV lower in 2 of 27 (by 4 to 5%), and to such a deeper minimum in 1 of 28 (by 7% of its binding). Cells about twice as large moved 10 barriers by 0.05 eV on average (1.5% of their mean, but 45% of the smallest), and their binding energies by up to 7%, though the cases that depend most on the k-mesh weren't among them. In 4 cases VASP, on the same structures, differed by up to 0.02 eV in the barrier (at most 8%) and up to 0.13 eV in the binding energy (29% of that one)."], "members": [{"member": "no defect", "note": "The finer k-mesh moved r²SCAN+rVV10's binding energy from 0.68 to 0.51 eV, so it probably depends on the cell's size too. On that mesh the guest leaves a band partly filled, which at this coverage costs an energy that a lone atom wouldn't pay. The finer k-mesh moved r²SCAN+rVV10's barrier from 3.16 to 3.55 eV, so it probably depends on the cell's size too. On that mesh the guest leaves a band partly filled, which at this coverage costs an energy that a lone atom wouldn't pay.", "r²SCAN+rVV10": 0.51, "HSE06+rVV10": 0.51, "rev-vdW-DF2": 0.76, "RPBE": 0.25}, {"member": "one S vacancy in the upper face", "note": "The finer k-mesh moved r²SCAN+rVV10's binding energy from 2.13 to 2.60 eV, so it probably depends on the cell's size too. The finer k-mesh moved r²SCAN+rVV10's barrier from 3.36 to 3.93 eV, so it probably depends on the cell's size too.", "r²SCAN+rVV10": 2.6, "HSE06+rVV10": 2.96, "rev-vdW-DF2": 2.63, "RPBE": 1.68}, {"member": "two S vacancies, one in each face and as close as they can be", "note": "The finer k-mesh moved r²SCAN+rVV10's binding energy from 2.87 to 3.35 eV, so it probably depends on the cell's size too. On that mesh the guest leaves a band partly filled, which at this coverage costs an energy that a lone atom wouldn't pay. The finer k-mesh moved r²SCAN+rVV10's barrier from 1.48 to 2.00 eV, so it probably depends on the cell's size too. On that mesh the guest leaves a band partly filled, which at this coverage costs an energy that a lone atom wouldn't pay. ", "r²SCAN+rVV10": 3.35, "HSE06+rVV10": 3.77, "rev-vdW-DF2": 3.32, "RPBE": 2.38}], "agreement": {"margin": 0.1, "all methods": {"on_each_member's_sign": {"agree": 3, "disagree": 0}, "on_each_pair's_order": {"agree": 3, "disagree": 0}}, "HSE06+rVV10 against r²SCAN+rVV10": {"on_each_member's_sign": {"agree": 3, "disagree": 0}, "on_each_pair's_order": {"agree": 3, "disagree": 0}, "mean_difference": 0.26, "mean_absolute_difference_as_percent_of_the_mean_size": 12.1, "mean_absolute_difference_in_changes_between_members_as_percent_of_their_mean_size": 14.8}, "rev-vdW-DF2 against r²SCAN+rVV10": {"on_each_member's_sign": {"agree": 3, "disagree": 0}, "on_each_pair's_order": {"agree": 3, "disagree": 0}, "mean_difference": 0.0833, "mean_absolute_difference_as_percent_of_the_mean_size": 4.8, "mean_absolute_difference_in_changes_between_members_as_percent_of_their_mean_size": 9.9}, "RPBE against r²SCAN+rVV10": {"on_each_member's_sign": {"agree": 3, "disagree": 0}, "on_each_pair's_order": {"agree": 3, "disagree": 0}, "mean_difference": -0.717, "mean_absolute_difference_as_percent_of_the_mean_size": 33.3, "mean_absolute_difference_in_changes_between_members_as_percent_of_their_mean_size": 25.0}}}]}